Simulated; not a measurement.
{"formula": "LaYIn", "space_group": "I4mm", "property": "electric field gradients and quadrupole couplings", "method": {"name": "r²SCAN", "program": "dft", "known_error": "In our tests on 74 crystals, none a known magnet or with a U, 83 quadrupole couplings lay typically 10% from the measured ones, but small ones can be far off, and in four salts with nearly degenerate d orbitals Fe's Mössbauer splittings were mostly 1.6 to 3 times too large."}, "notes": ["The gradients are for atoms at rest. Vzz is the tensor's principal value of largest size. A coupling is the size of eQVzz/h, for the isotope's tabulated quadrupole moment Q (Stone, IAEA, INDC(NDS)-0833, 2021).", "Spin–orbit coupling is left out, which can move the gradients at and beside In. In our tests it moved some heavy elements' by next to nothing, and Bi's in Bi₂Se₃ by over half.", "The gradients are those of the magnetic state, whose order, uneven filling of the orbitals or slight distortion can give a site a gradient or an asymmetry that the structure's symmetry forbids. Where it makes a site's atoms differ, the largest is given. An NQR line leaves out the hyperfine field of that order, which would split it."], "caution": "Some of these results are doubtful; see the notes after them.", "structure": {"cell": {"a": 3.896, "c": 12.533}, "sites": [["La", "2a", 0, 0, 0], ["Y", "2a", 0, 0, 0.3013], ["In", "2a", 0, 0, 0.6679]], "relaxed_in": "r²SCAN", "starting_structure": "a calculated one from the Alexandria database"}, "values": {"sites": {"La": {"Vzz_1e21_V_per_m2": null}, "Y": {"Vzz_1e21_V_per_m2": 4.23, "asymmetry": 0.0}, "In": {"Vzz_1e21_V_per_m2": -6.19, "asymmetry": 0.0, "Vzz_axis": "along c", "isotope": "115In", "quadrupole_coupling_size_MHz": 116, "highest_NQR_line_MHz": 19.3}}}, "ground_state": {"method": "r²SCAN", "program": "dft", "energy_above_hull_meV_per_atom": 86, "magnetic_order": "antiferromagnetic"}, "notes_on_the_results": {"notes": ["In 10²¹ V/m², Vzz comes out as −0.2 (asymmetry 0.00) at La. That isn't given as a value, since it changes much with the k-points.", "By Löwdin's projections, In's p orbital along the axis of Vzz holds 0.90 electrons, and the two across it 0.75 each on average. These counts move charge from anions to cations, so they compare only between sites with like neighbours, and to about 0.03 electron. In our tests an imbalance of under 0.2 electron followed the gradient poorly.", "At Y, a coarser mesh of k-points may change the gradient by up to a quarter, or by 0.04 × 10²¹ V/m² where it is small.", "The remaining notes are on the crystal's structure and ground state.", "The crystal's relaxation moved far from the starting structure.", "Only some starts reach its moments, and DFT often gives such a metal moments that the real one lacks, so this one's may not be real."]}, "run_times": {"this_property": ["r²SCAN single point with electric field gradients, 2 runs (6 atoms, spin-polarised): 33 s (972 k-points) and 82 s (2,250 k-points) on 16 vCPUs (Intel Xeon).", "r²SCAN single point (6 atoms, 486 k-points, spin-polarised): 1.9 min on 4 vCPUs (Intel Xeon).", "Together these used 38 vCPU-minutes."]}}